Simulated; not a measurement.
{"formula": "Sr4Al6O12(SO4)", "space_group": "I-43m", "property": "dielectric response", "method": {"name": "r²SCAN perturbation theory, at 0 K", "program": "dft", "known_error": "In our tests against measurements, in r²SCAN, electronic permittivities of main-group and closed-shell compounds were typically 4% too high (65 crystals)."}, "notes": ["The indices and the reflectance, at normal incidence, hold well below the gap and above the vibrations, and the polarisability is by Clausius and Mossotti's relation.", "Tensors have x along a and y in the plane of a and b, and a Born tensor is that of the atom at its site's listed position, with a row for each direction of the field. An element's sites are numbered in the structure's order.", "The listed frequencies are harmonic, at Γ and transverse, with each degenerate set given once, and a negative one is imaginary. Stability away from Γ wasn't calculated.", "The remaining notes are on the crystal's structure and ground state.", "The gap in r²SCAN is typically 20 to 30% too narrow, by our tests."], "caution": "Some of these results are doubtful; see the notes after them.", "structure": {"cell": {"a": 9.494}, "sites": [["Sr", "8c", 0.2374, 0.2374, 0.2374], ["Al", "12d", 0.25, 0.5, 0], ["S", "2a", 0, 0, 0], ["O", "8c", 0.0899, 0.0899, 0.0899], ["O", "24g", 0.1588, 0.1588, 0.4902]], "relaxed_in": "r²SCAN", "starting_structure": "a calculated one from the Open Quantum Materials Database"}, "values": {"static_permittivity": null, "electronic_permittivity": 2.45, "ionic_permittivity": null, "refractive_index": 1.56, "principal_refractive_indices": [1.565, 1.565, 1.565], "birefringence": 0.0, "reflectance_below_the_gap": 0.048, "electronic_polarisability_Å3_per_formula_unit": 33.3, "static_permittivity_tensor": null, "electronic_permittivity_tensor": [[2.45, 0, 0], [0, 2.45, 0], [0, 0, 2.45]], "born_charges_e": [{"site": "Sr", "mean": 2.42, "tensor": [[2.42, -0.15, -0.15], [-0.15, 2.42, -0.15], [-0.15, -0.15, 2.42]]}, {"site": "Al", "mean": 2.45, "tensor": [[2.23, 0, 0], [0, 2.56, -0.04], [0, 0.04, 2.56]]}, {"site": "S", "mean": 3.8}, {"site": "O1", "mean": -1.6, "tensor": [[-1.6, -0.62, -0.62], [-0.62, -1.6, -0.62], [-0.62, -0.62, -1.6]]}, {"site": "O2", "mean": -1.81, "tensor": [[-1.86, 0.53, -0.02], [0.53, -1.86, -0.02], [0.02, 0.02, -1.72]]}], "infrared_active_frequencies_cm-1": [82, 134, 154, 166, 294, 378, 380, 603, 618, 675, 887, 1124], "permittivity_that_each_adds": null, "other_optical_frequencies_cm-1": [-53, 96, 122, 123, 147, 158, 190, 231, 333, 373, 380, 401, 425, 482, 510, 844, 922, 943, 970, 1029], "highest_polar_longitudinal_frequency_cm-1": 1155}, "ground_state": {"method": "r²SCAN", "program": "dft", "energy_above_hull_meV_per_atom": 9, "magnetic_order": "none"}, "notes_on_the_results": {"notes": ["The static permittivity is too unsure to count as a result. A vibration at Γ is imaginary, at 53i cm⁻¹, so in r²SCAN the crystal would distort, unless zero-point motion or heat holds it. The ions' response holds only at a minimum. Moving the atoms along the vibration at 53i cm⁻¹ would lower the space group to I-4, R3 or Cm, or further, depending on how its components are combined. As calculated, the static permittivity would be 6.77.", "The lowest optical vibration's kinetic energy is 97% O, and the highest one's 57% O and 43% S.", "By site, the lowest vibration's kinetic energy is 96% O1.", "The remaining notes are on the crystal's structure and ground state.", "The crystal lies 9 meV per atom above another structure of this formula, in space group Aem2."]}, "run_times": {"this_property": ["r²SCAN DFPT Γ-point phonons, permittivity and Born charges with their ground state (27 atoms, 3×3×3 k-mesh, further k-points of its own for the field's response): 63 s on 16 vCPUs (AMD EPYC)."]}}